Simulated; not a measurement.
{"material": "amorphous Ba₂In₂O₅ on 4H-SiC", "family": "amorphous insulators on GaN and silicon carbide", "design": {"channel": "4H-SiC", "host": "In", "guest": "Ba", "share": 0.5, "nitrogen": 0}, "what": "one cell of amorphous Ba₂In₂O₅", "formula": "Ba22In22O55", "method": "Quenched from the melt with the learned potential PET-MAD, which also gave the vibrations, and relaxed with its cell in r²SCAN (our DFT code). The gap with vibrations is from one snapshot, so its difference from the gap at rest is noisy. A gap is at Γ. It passes over one filled level for every 20 anions, and up to as many empty ones that are spread over fewer than ten atoms. The optical permittivity is from r²SCAN in VASP.", "check_against_measurements": {"summary": "Barriers for holes were compared with 18 photoemission values from three groups, mostly of simple oxides on GaN. A change of insulator within one group's values was 0.63 eV off, against 1.03 eV for predicting no change, but among the metal oxides alone it was hardly better than predicting no change. Barriers for electrons failed the same check (1.6 eV off, no better than no change), and oxynitrides, the interface's own dipole and the other properties are unchecked.", "properties": {"barrier for holes": {"bar": "missed, with an error in a change of 0.63 eV, where 0.5 was allowed and predicting no change gives 1.03", "least_change_taken_as_resolved": "0.65 eV"}}, "failed": {"barrier for electrons": "an error in a change of 1.63 eV, against a bar of 0.50 and 1.60 for predicting no change"}}, "caveats": ["The hybrid's gaps of these glasses can miss those of real films by about 2 eV either way. Silica's is 9.9 eV against a measured 8.9 (Afanas'ev and Stesmans, 2000), and MgO's barriers on GaN are 2.3 eV for holes and 0.1 for electrons, against a measured 1.2 and 2.8 (Supardan and colleagues, 2019)."], "caution": "Some of these results are doubtful; see the notes after them.", "quench_ps": 13.8, "partly_crystallised": false, "density_g_cm3": 5.719, "optical_permittivity_zz": 3.744, "gap_ev": {"r2scan": 2.106, "hse06": 3.033, "dielectric_dependent_pbe0": 3.903, "dielectric_dependent_pbe0_with_vibrations": 3.715}, "cations": {"Ba": {"anions_around": 5.909, "median_bond_angstrom": 2.721}, "In": {"anions_around": 4.636, "median_bond_angstrom": 2.12}}, "largest_force_left_ev_angstrom": 0.025, "structure_from_learned_potential": {"lattice_angstrom": [[12.473, 0.0, 0.0], [0.0, 12.473, 0.0], [0.0, 0.0, 12.473]], "sites_fractional": [["O", 0.3934, 0.6728, 0.9355], ["Ba", 0.9492, 0.7171, 0.038], ["Ba", 0.2161, 0.2735, 0.687], ["O", 0.1994, 0.4009, 0.1578], ["O", 0.1642, 0.2952, 0.3971], ["In", 0.9986, 0.9752, 0.192], ["O", 0.3159, 0.5038, 0.3363], ["Ba", 0.9302, 0.2969, 0.202], ["In", 0.4507, 0.8829, 0.6044], ["O", 0.7643, 0.4312, 0.9036], ["Ba", 0.2522, 0.1863, 0.2041], ["O", 0.1546, 0.4337, 0.8424], ["O", 0.2067, 0.6878, 0.7672], ["O", 0.5795, 0.5583, 0.7646], ["O", 0.8555, 0.1495, 0.8221], ["Ba", 0.1792, 0.0653, 0.9386], ["O", 0.6501, 0.8083, 0.3333], ["O", 0.5153, 0.7235, 0.5809], ["Ba", 0.0436, 0.1303, 0.435], ["O", 0.7451, 0.3947, 0.6402], ["In", 0.8631, 0.7804, 0.668], ["Ba", 0.2954, 0.8311, 0.1587], ["O", 0.5601, 0.9431, 0.4935], ["O", 0.1989, 0.7636, 0.3365], ["In", 0.5757, 0.6587, 0.27], ["O", 0.0969, 0.2477, 0.0046], ["O", 0.6132, 0.7674, 0.9076], ["O", 0.2102, 0.4558, 0.5692], ["In", 0.4555, 0.8337, 0.9339], ["In", 0.7835, 0.5435, 0.2129], ["Ba", 0.5698, 0.5681, 0.9876], ["In", 0.7397, 0.5078, 0.7613], ["O", 0.018, 0.7543, 0.6177], ["O", 0.8541, 0.6185, 0.7275], ["O", 0.3935, 0.2839, 0.537], ["O", 0.6878, 0.6555, 0.1344], ["O", 0.6967, 0.8243, 0.6696], ["Ba", 0.5415, 0.0886, 0.0843], ["O", 0.1459, 0.6976, 0.0599], ["O", 0.1565, 0.0009, 0.2396], ["O", 0.352, 0.1692, 0.0222], ["In", 0.441, 0.2815, 0.9375], ["Ba", 0.1208, 0.5746, 0.2481], ["O", 0.1104, 0.0919, 0.7427], ["In", 0.5857, 0.3693, 0.2074], ["Ba", 0.3481, 0.5255, 0.7865], ["Ba", 0.7608, 0.0375, 0.4063], ["O", 0.5726, 0.3206, 0.0467], ["In", 0.0548, 0.3978, 0.4848], ["In", 0.2282, 0.9225, 0.3897], ["O", 0.5866, 0.205, 0.86], ["Ba", 0.7048, 0.8603, 0.1267], ["O", 0.385, 0.3224, 0.7886], ["O", 0.9995, 0.996, 0.0251], ["In", 0.8696, 0.0816, 0.9771], ["In", 0.1995, 0.3763, 0.9908], ["O", 0.0947, 0.9471, 0.4817], ["O", 0.7445, 0.3809, 0.2082], ["O", 0.3062, 0.868, 0.5374], ["O", 0.9922, 0.3364, 0.6333], ["In", 0.8307, 0.2693, 0.5607], ["Ba", 0.558, 0.3018, 0.6673], ["O", 0.8935, 0.917, 0.7632], ["In", 0.301, 0.3813, 0.4458], ["O", 0.9203, 0.8308, 0.2002], ["Ba", 0.9611, 0.3301, 0.8597], ["O", 0.9095, 0.3273, 0.4207], ["Ba", 0.4978, 0.1578, 0.4141], ["Ba", 0.0639, 0.57, 0.6857], ["In", 0.5087, 0.9068, 0.3234], ["Ba", 0.8188, 0.5333, 0.4945], ["Ba", 0.3289, 0.6662, 0.4615], ["Ba", 0.9954, 0.7736, 0.4123], ["O", 0.8127, 0.7459, 0.5034], ["O", 0.4903, 0.8914, 0.087], ["O", 0.5087, 0.5199, 0.1872], ["In", 0.5849, 0.727, 0.7468], ["Ba", 0.6842, 0.9949, 0.7938], ["O", 0.687, 0.5647, 0.35], ["O", 0.9179, 0.0946, 0.2745], ["In", 0.9505, 0.0648, 0.7136], ["O", 0.6041, 0.0355, 0.2689], ["O", 0.3657, 0.9984, 0.3256], ["O", 0.8867, 0.1081, 0.568], ["O", 0.3644, 0.4255, 0.0061], ["Ba", 0.1542, 0.8807, 0.6784], ["In", 0.2319, 0.7232, 0.923], ["O", 0.4839, 0.8777, 0.7647], ["O", 0.2874, 0.882, 0.9392], ["O", 0.4416, 0.3001, 0.2561], ["In", 0.7044, 0.2827, 0.9487], ["O", 0.7215, 0.0134, 0.9933], ["O", 0.0205, 0.554, 0.4397], ["In", 0.6551, 0.7884, 0.5023], ["In", 0.3599, 0.442, 0.1836], ["O", 0.8391, 0.2365, 0.0302], ["O", 0.936, 0.5503, 0.1628], ["O", 0.4399, 0.7494, 0.3011], ["O", 0.6781, 0.2026, 0.511]]}, "structure_after_r2scan": {"lattice_angstrom": [[12.494, -0.406, -0.152], [-0.406, 12.4, 0.05], [-0.152, 0.05, 12.061]], "sites_fractional": [["O", 0.3999, 0.6718, 0.8911], ["Ba", 0.9657, 0.744, 0.9867], ["Ba", 0.2186, 0.2704, 0.6968], ["O", 0.1799, 0.3837, 0.1388], ["O", 0.1563, 0.2819, 0.3977], ["In", 0.0016, 0.9789, 0.1923], ["O", 0.2867, 0.5028, 0.3337], ["Ba", 0.935, 0.3039, 0.2313], ["In", 0.4481, 0.8759, 0.6084], ["O", 0.7387, 0.4655, 0.9578], ["Ba", 0.2517, 0.1766, 0.2094], ["O", 0.1755, 0.5155, 0.8554], ["O", 0.23, 0.6891, 0.7109], ["O", 0.6033, 0.5632, 0.7597], ["O", 0.8722, 0.1507, 0.8221], ["Ba", 0.1869, 0.0569, 0.9288], ["O", 0.6541, 0.8006, 0.3409], ["O", 0.5143, 0.7224, 0.6015], ["Ba", 0.0456, 0.1169, 0.476], ["O", 0.7873, 0.3985, 0.6892], ["In", 0.8722, 0.7667, 0.677], ["Ba", 0.2926, 0.8222, 0.1409], ["O", 0.5672, 0.9382, 0.5017], ["O", 0.1841, 0.754, 0.3225], ["In", 0.5681, 0.6494, 0.289], ["O", 0.1363, 0.2643, 0.8964], ["O", 0.6138, 0.7673, 0.9237], ["O", 0.2089, 0.4542, 0.5624], ["In", 0.4521, 0.8372, 0.9207], ["In", 0.787, 0.528, 0.1243], ["Ba", 0.5429, 0.5673, 0.9887], ["In", 0.7583, 0.5245, 0.7933], ["O", 0.0109, 0.7388, 0.597], ["O", 0.8817, 0.6384, 0.7965], ["O", 0.3931, 0.287, 0.549], ["O", 0.6815, 0.6424, 0.1534], ["O", 0.7203, 0.8373, 0.6785], ["Ba", 0.5377, 0.083, 0.0873], ["O", 0.154, 0.6946, 0.0328], ["O", 0.1673, 0.9838, 0.2084], ["O", 0.3516, 0.16, 0.0248], ["In", 0.4398, 0.2868, 0.9511], ["Ba", 0.1108, 0.5716, 0.2148], ["O", 0.1217, 0.0776, 0.7125], ["In", 0.5749, 0.4008, 0.2494], ["Ba", 0.369, 0.5422, 0.7227], ["Ba", 0.7638, 0.0679, 0.4062], ["O", 0.5641, 0.3159, 0.0922], ["In", 0.054, 0.3866, 0.4823], ["In", 0.2245, 0.9163, 0.3699], ["O", 0.5882, 0.2343, 0.8763], ["Ba", 0.7033, 0.8484, 0.1126], ["O", 0.3901, 0.3487, 0.8007], ["O", 0.0035, 0.0387, 0.0274], ["In", 0.8604, 0.0975, 0.9888], ["In", 0.2112, 0.3981, 0.9679], ["O", 0.0834, 0.9313, 0.4484], ["O", 0.7458, 0.4012, 0.2333], ["O", 0.3085, 0.8785, 0.526], ["O", 0.0067, 0.3246, 0.6439], ["In", 0.8414, 0.255, 0.6057], ["Ba", 0.5638, 0.3371, 0.6803], ["O", 0.9505, 0.8843, 0.7867], ["In", 0.303, 0.3728, 0.4406], ["O", 0.914, 0.8356, 0.1758], ["Ba", 0.9596, 0.3435, 0.8621], ["O", 0.8957, 0.2916, 0.4416], ["Ba", 0.4895, 0.1503, 0.4368], ["Ba", 0.0621, 0.565, 0.6779], ["In", 0.511, 0.9038, 0.3272], ["Ba", 0.7885, 0.4895, 0.46], ["Ba", 0.3046, 0.6658, 0.4593], ["Ba", 0.9714, 0.7526, 0.3912], ["O", 0.7921, 0.6935, 0.5259], ["O", 0.4865, 0.8842, 0.0834], ["O", 0.4856, 0.5316, 0.1875], ["In", 0.6024, 0.737, 0.7591], ["Ba", 0.6798, 0.0408, 0.7593], ["O", 0.6011, 0.5114, 0.385], ["O", 0.9339, 0.0984, 0.2804], ["In", 0.9615, 0.0438, 0.7382], ["O", 0.6035, 0.0419, 0.2803], ["O", 0.3702, 0.9998, 0.3209], ["O", 0.8735, 0.0837, 0.597], ["O", 0.3699, 0.4234, 0.0197], ["Ba", 0.1545, 0.8729, 0.664], ["In", 0.234, 0.691, 0.8858], ["O", 0.5062, 0.9024, 0.7658], ["O", 0.2843, 0.8668, 0.9089], ["O", 0.4185, 0.3135, 0.2914], ["In", 0.6954, 0.3025, 0.9936], ["O", 0.7112, 0.0272, 0.9852], ["O", 0.9976, 0.5217, 0.4047], ["In", 0.6592, 0.7844, 0.5145], ["In", 0.3424, 0.4374, 0.1909], ["O", 0.8449, 0.2579, 0.0382], ["O", 0.9419, 0.556, 0.0987], ["O", 0.4373, 0.7486, 0.3103], ["O", 0.6764, 0.2019, 0.5679]]}, "notes_on_the_results": {"known_limit": "Against 12 measured cases on GaN and SiC, ten of this method's conduction edges were within about 0.8 eV, as often high as low. MgO's was about 3 eV too low, and that of an oxide of Al and Ti 1.5 eV too high. So a change in the barrier for electrons between insulators was no better than predicting none. "}, "run_times": ["r²SCAN and HSE06 on the channel's crystal in our DFT code (8 atoms): 8 s on 16 vCPUs (Intel Xeon).", "melt, quench and vibrations of the glass with PET-MAD, 6 runs (99 atoms): 1,519 to 2,910 s each on 4 vCPUs (AMD EPYC).", "r²SCAN relaxation of the glass in our DFT code, 6 runs (99 atoms): 321 to 1,071 s each on 16 vCPUs (AMD EPYC, Intel Xeon).", "levels of the glass in our DFT code, once with HSE06 and twice with dielectric-dependent PBE0, 6 runs (99 atoms): 305 to 490 s each on 16 vCPUs (AMD EPYC).", "melt and quench of the insulator on the channel with PET-MAD, 10 runs (279 atoms): 739 to 1,458 s each on 16 vCPUs (AMD EPYC, Intel Xeon).", "r²SCAN relaxation of the stack in our DFT code, 10 runs (375 atoms): 306 to 617 s each on 16 vCPUs (AMD EPYC, Intel Xeon)."]}